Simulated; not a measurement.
{"material": "amorphous Al₅₄Mg₄₆ oxynitride with 29% N", "family": "silicate glasses and oxynitrides", "design": {"base": "Al", "second": "Mg", "second_percent": 46, "third": null, "third_percent": 0, "fourth": null, "fourth_percent": 0, "nitrogen": 29}, "nominal_atomic_percent": {"Al": 25.6, "Mg": 21.81, "N": 15.25, "O": 37.34}, "method": "One cell of this glass, which learned potentials quenched from the melt and DFT then relaxed. One cell's values scatter about the glass's. Springs kept the hot anions from pairing. So fast a quench leaves more disorder than a real glass has, and the composition may really crystallise or unmix. VASP then calculated the cells in r²SCAN+rVV10 at one k-point, without spin. A cell counts as relaxed if no force is over 0.15 eV/Å. A learned potential proposes how the ions follow a strain or a field, and directions in which it slides are pinned. That can leave one cell's modulus a fifth too high. The moduli are Voigt's averages, an upper bound. Neighbours are counted within 1.32 times the cation's usual distance to its three nearest anions, and their means are over the cations. The mean bond length averages each kind of bond's median. The formation energy is from the elements' crystals and molecules, whose runs had their own cutoff and k-meshes, with no correction. The electrons' responses are plain r²SCAN's. The spectrum is of independent electrons on a finer mesh, with the empty bands raised by HSE06's shift. Tauc's line is fitted where α is 30,000 to 200,000 per cm, and no gap is given where it ends well below the cells' lowest transitions. The index is at 633 nm, from ε∞ in a finite field, with that spectrum's dispersion.", "check_against_measurements": {"summary": "Against measurements on dense films and bulk glasses of oxides and oxynitrides, this method's mean error, and its root-mean-square error in a change, were: density 1% low and 5% (45 cases); Young's modulus 18% low and 21% (29 cases); index 1% high and 3% (34 cases); dielectric constant κ 3% low and 37% (76 cases); Tauc gap 13% low and 23% (31 cases, and 1 with no value). Over amorphous materials of all sorts, they were 1% high and 2% for 50 bond lengths, and 1% high and 13% for 53 coordination numbers. No formation energy or thermal conductivity was compared.", "properties": {"density": {"bar": "met", "least_change_taken_as_resolved": "12%"}, "Young's modulus": {"bar": "missed, with an error in a change of 21% (23% among films), against a bar of 11% and 64% for predicting no change", "least_change_taken_as_resolved": "26%"}, "refractive index": {"bar": "missed, with an error in a change of 4.1% among films, against a bar of 3.5% and 19% for predicting no change", "least_change_taken_as_resolved": "7%"}, "dielectric constant κ": {"bar": "missed, with an error in a change of 37% (45% among films), against a bar of 15% and 90% for predicting no change", "least_change_taken_as_resolved": "45%"}, "Tauc gap": {"bar": "missed, with an error in a change of 23%, against a bar of 9% and 39% for predicting no change", "least_change_taken_as_resolved": "26%"}, "mean bond length": {"bar": "missed, with an error in a change of 2.7% among films, against a bar of 2% and 22% for predicting no change", "least_change_taken_as_resolved": "4%"}, "mean coordination number": {"bar": "missed, with an error in a change of 13% (15% among films), against a bar of 10% and 69% for predicting no change", "least_change_taken_as_resolved": "17%"}}}, "atoms_in_the_cell": {"Al": 25, "Mg": 22, "N": 15, "O": 37}, "density_g_per_cm3": 2.997, "youngs_modulus_gpa": 161.657, "mean_coordination": 4.426, "mean_bond_length_angstrom": 1.947, "formation_energy_ev_per_atom": -2.473, "static_dielectric_constant": 9.571, "refractive_index": 1.8, "tauc_gap_ev": 3.859, "bulk_modulus_gpa": 126.114, "shear_modulus_gpa": 62.835, "electronic_dielectric_constant": 3.157, "hse06_gap_between_levels_at_gamma_ev": 4.06, "failures": [], "structure_from_the_learned_potential": {"cubic_cell_side_angstrom": 10.383, "positions_angstrom": {"Al": [[7.603, 7.947, 7.809], [3.447, 7.631, 3.648], [9.441, 2.201, 5.66], [6.813, 8.401, 1.698], [1.648, 9.557, 0.099], [7.286, 0.795, 1.463], [2.085, 9.675, 2.776], [2.728, 1.68, 10.272], [2.296, 4.915, 3.375], [3.299, 0.428, 7.568], [9.154, 5.839, 0.219], [6.419, 7.382, 4.85], [1.1, 8.979, 7.867], [4.523, 4.136, 9.592], [5.933, 3.576, 6.955], [6.093, 9.187, 9.243], [1.859, 7.062, 1.073], [6.694, 2.302, 4.366], [9.801, 0.786, 3.18], [9.407, 7.467, 5.551], [6.72, 5.761, 8.673], [8.042, 4.901, 5.569], [4.379, 5.859, 1.364], [0.833, 4.706, 5.586], [9.622, 8.47, 2.248]], "Mg": [[8.85, 10.227, 9.932], [7.009, 5.865, 2.366], [4.51, 2.857, 2.06], [4.914, 5.089, 4.442], [3.397, 8.225, 6.157], [9.596, 5.27, 7.853], [3.053, 3.971, 6.846], [5.035, 9.824, 4.362], [0.778, 9.766, 5.212], [1.483, 4.655, 9.615], [5.846, 1.462, 9.487], [9.081, 10.304, 7.012], [8.138, 2.891, 8.55], [6.992, 3.5, 0.972], [9.325, 3.986, 3.137], [4.203, 9.578, 0.959], [9.863, 2.757, 0.45], [1.09, 2.209, 7.645], [3.791, 7.135, 9.013], [7.97, 9.612, 4.426], [1.375, 2.48, 3.653], [6.046, 0.319, 6.895]], "N": [[3.421, 5.458, 10.2], [7.376, 4.682, 7.278], [8.241, 3.251, 4.733], [5.892, 7.443, 8.597], [7.669, 8.016, 5.992], [4.374, 2.492, 0.061], [4.636, 7.161, 4.923], [9.69, 5.715, 5.871], [7.667, 9.694, 8.359], [6.202, 9.803, 0.665], [9.373, 0.522, 4.991], [7.907, 1.836, 0.052], [8.701, 10.13, 2.087], [0.969, 8.636, 1.675], [2.932, 6.355, 2.46]], "O": [[0.224, 9.414, 9.377], [9.461, 1.896, 7.447], [9.584, 8.22, 3.98], [2.962, 8.236, 0.127], [10.096, 2.351, 2.405], [5.677, 7.068, 1.464], [1.21, 4.494, 7.546], [7.009, 5.773, 4.337], [0.716, 2.868, 5.526], [1.188, 0.527, 3.594], [2.538, 0.402, 1.255], [2.669, 4.944, 5.158], [6.405, 2.019, 2.548], [8.384, 7.403, 1.417], [4.651, 4.443, 7.815], [4.229, 10.034, 6.161], [0.619, 4.7, 3.676], [6.6, 8.585, 3.477], [2.452, 7.88, 7.787], [8.431, 6.614, 8.965], [10.215, 8.577, 6.701], [3.871, 9.245, 2.857], [2.903, 3.34, 2.92], [1.574, 0.041, 6.92], [8.411, 4.76, 1.576], [6.433, 2.098, 7.717], [3.081, 2.167, 7.465], [4.922, 10.339, 8.584], [6.258, 4.625, 9.938], [9.431, 4.283, 9.566], [1.287, 2.657, 9.958], [5.469, 3.353, 5.235], [2.143, 8.527, 4.465], [5.366, 4.636, 2.314], [0.545, 6.098, 0.35], [2.506, 0.234, 9.241], [6.488, 0.634, 4.938]]}}, "structure_relaxed_by_dft": {"cubic_cell_side_angstrom": 10.368, "positions_angstrom": {"Al": [[7.589, 7.937, 7.798], [3.447, 7.621, 3.647], [9.431, 2.195, 5.662], [6.796, 8.387, 1.694], [1.646, 9.543, 0.105], [7.281, 0.791, 1.461], [2.081, 9.663, 2.778], [2.726, 1.679, 10.268], [2.302, 4.91, 3.376], [3.3, 0.427, 7.565], [9.134, 5.838, 0.212], [6.412, 7.374, 4.844], [1.096, 8.976, 7.856], [4.515, 4.119, 9.573], [5.928, 3.566, 6.941], [6.069, 9.165, 9.23], [1.858, 7.051, 1.066], [6.689, 2.297, 4.364], [9.783, 0.783, 3.181], [9.392, 7.46, 5.545], [6.699, 5.748, 8.652], [8.03, 4.894, 5.557], [4.376, 5.843, 1.355], [0.83, 4.703, 5.577], [9.61, 8.451, 2.24]], "Mg": [[8.83, 10.228, 9.9], [7.004, 5.858, 2.353], [4.509, 2.834, 2.069], [4.928, 5.083, 4.42], [3.394, 8.202, 6.151], [9.577, 5.271, 7.838], [3.05, 3.974, 6.834], [5.027, 9.817, 4.353], [0.779, 9.758, 5.206], [1.475, 4.647, 9.596], [5.855, 1.446, 9.48], [9.058, 10.284, 6.995], [8.127, 2.891, 8.543], [6.966, 3.492, 0.976], [9.307, 3.986, 3.13], [4.194, 9.577, 0.953], [9.838, 2.76, 0.449], [1.093, 2.196, 7.633], [3.785, 7.117, 9.003], [7.961, 9.593, 4.41], [1.369, 2.479, 3.642], [6.036, 0.311, 6.891]], "N": [[3.407, 5.438, 10.186], [7.37, 4.677, 7.266], [8.234, 3.244, 4.729], [5.876, 7.426, 8.58], [7.66, 8.016, 5.979], [4.38, 2.481, 0.067], [4.633, 7.145, 4.92], [9.675, 5.705, 5.851], [7.638, 9.69, 8.339], [6.195, 9.792, 0.66], [9.357, 0.52, 4.991], [7.894, 1.837, 0.048], [8.691, 10.111, 2.087], [0.974, 8.622, 1.671], [2.934, 6.346, 2.455]], "O": [[0.222, 9.413, 9.368], [9.451, 1.891, 7.449], [9.58, 8.206, 3.971], [2.961, 8.223, 0.127], [10.069, 2.345, 2.4], [5.665, 7.054, 1.455], [1.204, 4.491, 7.535], [7.0, 5.765, 4.324], [0.713, 2.865, 5.523], [1.183, 0.528, 3.59], [2.527, 0.41, 1.263], [2.657, 4.953, 5.161], [6.398, 2.011, 2.548], [8.366, 7.388, 1.408], [4.65, 4.436, 7.802], [4.221, 10.016, 6.155], [0.624, 4.677, 3.659], [6.582, 8.574, 3.469], [2.449, 7.876, 7.782], [8.414, 6.611, 8.948], [10.202, 8.565, 6.695], [3.866, 9.238, 2.851], [2.919, 3.328, 2.943], [1.57, 0.052, 6.912], [8.4, 4.749, 1.566], [6.425, 2.088, 7.705], [3.082, 2.171, 7.463], [4.908, 10.324, 8.573], [6.246, 4.614, 9.922], [9.412, 4.282, 9.548], [1.282, 2.655, 9.952], [5.465, 3.351, 5.221], [2.146, 8.524, 4.463], [5.369, 4.619, 2.301], [0.541, 6.092, 0.347], [2.5, 0.236, 9.233], [6.477, 0.632, 4.935]]}}, "run_times": ["melt and quench on the learned potential PET-MAD-S 1.6 (with VASP's single points, to correct its pressure), 6 runs (97 to 99 atoms): 6,275 to 10,278 s each on 4 vCPUs (AMD EPYC).", "r²SCAN+rVV10 relaxation in VASP, 6 runs (97 to 99 atoms): 193 to 249 s each on 16 vCPUs (AMD EPYC, Intel Xeon).", "r²SCAN response to a field in VASP, 4 runs (97 to 99 atoms): 439 to 743 s each on 16 vCPUs (AMD EPYC, Intel Xeon).", "r²SCAN+rVV10 force constants in VASP, 4 runs (97 to 99 atoms): 367 to 680 s each on 16 vCPUs (AMD EPYC, Intel Xeon).", "r²SCAN+rVV10 elastic constants in VASP, 6 runs (97 to 99 atoms): 538 to 797 s each on 16 vCPUs (AMD EPYC, Intel Xeon).", "HSE06 levels in VASP, 4 runs (97 to 99 atoms): 114 to 140 s each on 16 vCPUs (AMD EPYC).", "r²SCAN optical spectrum in VASP, 4 runs (97 to 99 atoms): 273 to 536 s each on 16 vCPUs (AMD EPYC, Intel Xeon)."]}